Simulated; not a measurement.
{"formula": "K3InSe3", "space_group": "C2/m", "property": "orbital make-up of the electronic states", "method": {"name": "r²SCAN+rVV10, with Löwdin's projections of the states", "program": "our DFT code", "known_error": "In our tests on 61 crystals, our DFT code and VASP agreed within 0.05 eV on a centre and 1 point on a share nine times in ten, but another choice of orbitals often changes a share by 10 to 60% of itself, and typically moves a centre by 0.1 eV, or by 0.3 for an early metal's d and 0.7 for a metal's p."}, "notes": ["Our DFT code projects the states on free atoms' orbitals, made orthogonal by Löwdin's method, and our own script averages over energy, so counts and shares are approximate.", "A shell's centre is the mean energy of the middle 80% of its filled states, over all its element's atoms, and its marks are the means around their 10% and 90% points. Its count includes its share of the bonds, so a formally empty shell has one too.", "Energies are from the valence-band top, and states are counted down to −17 eV. A shell may have gaps between its marks, so its centre is a mean and needn't be a level. Weight in a distant band can pull a mark far out, and the centre too.", "The shares of the highest filled and the lowest empty state are means over any states that are degenerate with them. Those within 0.3 eV can differ, since a flatter band nearby can outweigh that state.", "These states are calculated without spin–orbit coupling, which would split In 5p and Se 4p.", "The remaining notes are on the crystal's structure and ground state.", "The gap in r²SCAN+rVV10 is typically 20 to 30% too narrow, by our tests."], "caution": "Some of these results are doubtful; see the notes after them.", "structure": {"cell": {"a": 8.976, "b": 13.615, "c": 7.837, "beta": 99.82}, "sites": [["K", "4g", 0, 0.175, 0], ["K", "4h", 0, 0.2389, 0.5], ["K", "4i", 0.396, 0, 0.1429], ["In", "4i", 0.1815, 0, 0.6475], ["Se", "4i", 0.1053, 0, 0.3068], ["Se", "8j", 0.1933, 0.3449, 0.22]], "relaxed_in": "r²SCAN+rVV10", "starting_structure": "a calculated one from the Open Quantum Materials Database"}, "values": {"filled_shells": {"K 3p": {"electrons_per_atom": 6.0, "centre_eV": -13.18, "lower_mark_eV": -13.5, "upper_mark_eV": -13.0}, "In 5s": {"electrons_per_atom": 1.0, "centre_eV": -5.41, "lower_mark_eV": -11.7, "upper_mark_eV": -4.2}, "In 5p": {"electrons_per_atom": 1.7, "centre_eV": null, "lower_mark_eV": null, "upper_mark_eV": -1.3}, "Se 4p": {"electrons_per_atom": 5.0, "centre_eV": -0.95, "lower_mark_eV": -3.0, "upper_mark_eV": -0.2}}, "shares_within_0.3_eV_of_the_valence_band_top_percent": {"Se 4p": 97, "the rest": 3}, "shares_within_0.3_eV_of_the_conduction_band_bottom_percent": {"Se 4p": 20, "In 5s": 13, "In 5p": 1, "the rest": 66}, "shares_of_the_highest_filled_state_percent": {"Se 4p": 98, "the rest": 2}, "shares_of_the_lowest_empty_state_percent": {"Se 4p": 15, "In 5s": 11, "In 5p": 1, "the rest": 73}}, "ground_state": {"method": "r²SCAN+rVV10", "program": "our DFT code", "energy_above_hull_meV_per_atom": 6, "magnetic_order": "none"}, "notes_on_the_results": {"notes": ["Part of In 5p lies far down, among the s bands, which pull its lower mark down to −11.7 eV, and can pull its centre too, which comes out at −4.42 eV, so neither is given as a value.", "The highest energy at which K 3p holds most of the states is −12.98 eV, and the next band begins 0.80 eV above that.", "The rest of the states lies in shells that aren't named, such as most elements' outer s, or in no orbital, as between the atoms. At the conduction-band bottom it is so large that the named shells are a poor description. Most metals' empty p shells aren't projected on, so their neighbours' counts and shares take in part of that weight.", "The remaining notes are on the crystal's structure and ground state.", "The crystal lies 6 meV per atom above another structure of this formula, one built by analogy with a form of Cs₃InO₃, in space group P2_1/c."]}, "run_times": {"this_property": ["Our DFT code, r²SCAN+rVV10 single point with density of states (14 atoms, 4×4×4 k-mesh, 448-point k-mesh for the density of states): 71 s on 16 vCPUs (Intel Xeon)."]}}